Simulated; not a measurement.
{"formula": "AgSn", "space_group": "P6_3/mmc", "property": "orbital make-up of the electronic states", "method": {"name": "r²SCAN, with Löwdin's projections of the states", "program": "our DFT code", "known_error": "In our tests on 61 crystals, our DFT code and VASP agreed within 0.05 eV on a centre and 1 point on a share nine times in ten, but another choice of orbitals often changes a share by 10 to 60% of itself, and typically moves a centre by 0.1 eV, or by 0.3 for an early metal's d and 0.7 for a metal's p."}, "notes": ["Our DFT code projects the states on free atoms' orbitals, made orthogonal by Löwdin's method, and our own script averages over energy, so counts and shares are approximate.", "A shell's centre is the mean energy of the middle 80% of its filled states, over all its element's atoms, and its marks are the means around their 10% and 90% points. Its count includes its share of the bonds, so a formally empty shell has one too.", "Energies are from the Fermi level, and states are counted down to −12 eV, or −17 for Sn 5s and Sn 5p. A shell may have gaps between its marks, so its centre is a mean and needn't be a level. Weight in a distant band can pull a mark far out, and the centre too.", "Densities of states are of both spins, and are converged to about 5%, except beside narrow peaks and in dips. Those at the Fermi level are averaged over about 0.1 eV, so beside a steep edge they take in its tail.", "The rest of the states lies in shells that aren't named, such as most elements' outer s, or in no orbital, as between the atoms. Most metals' empty p shells aren't projected on, so their neighbours' counts and shares take in part of that weight.", "These states are calculated without spin–orbit coupling, which would split Sn 5p.", "The remaining notes are on the crystal's structure and ground state.", "r²SCAN puts grey tin, the reference for Sn, about 0.1 eV per atom too far below white tin, the metal (against the real difference in Mehl et al., arXiv:2010.07168). So a metal's formation energy can be about 0.1 eV too high for each Sn atom, as our fit to measured intermetallics also finds, with a wide scatter. That changes its energy above the hull only where elemental Sn is a competing phase."], "structure": {"cell": {"a": 4.376, "c": 5.577}, "sites": [["Ag", "2a", 0, 0, 0], ["Sn", "2c", "1/3", "2/3", 0.25]], "relaxed_in": "r²SCAN", "starting_structure": "a calculated one from the Alexandria database"}, "values": {"filled_shells": {"Ag 4d": {"electrons_per_atom": 9.8, "centre_eV": -5.36, "lower_mark_eV": -6.4, "upper_mark_eV": -4.4}, "Sn 5s": {"electrons_per_atom": 1.7, "centre_eV": -7.08, "lower_mark_eV": -9.2, "upper_mark_eV": -2.1}, "Sn 5p": {"electrons_per_atom": 2.7, "centre_eV": -2.84, "lower_mark_eV": -6.4, "upper_mark_eV": -0.5}}, "states_at_the_fermi_level_per_eV_per_atom": 0.36, "mean_states_per_eV_per_atom_in_ranges_from_the_fermi_level": {"−1.5 to 0 eV": 0.41, "−0.3 to 0 eV": 0.35, "0 to 0.3 eV": 0.4, "0 to 1.5 eV": 0.37}, "shares_at_the_fermi_level_percent": {"Sn 5p": 71, "Sn 5s": 11, "Ag 4d": 8, "the rest": 10}, "states_at_the_fermi_level_per_eV_per_atom_of_its_element": {"Ag 4d": 0.06, "Sn 5s": 0.08, "Sn 5p": 0.5}}, "ground_state": {"method": "r²SCAN", "program": "our DFT code", "energy_above_hull_meV_per_atom": 99, "magnetic_order": "none"}, "notes_on_the_results": {"notes": ["Within 1.5 eV of the Fermi level the density of states, per eV and atom and averaged over about 0.1 eV, is highest (0.54) at the lower end of that range. Within 1.5 eV of the Fermi level it is lowest (0.33) at +0.95 eV."]}, "run_times": {"this_property": ["Our DFT code, r²SCAN single point with density of states (4 atoms, 567 k-points, 3,468-point k-mesh for the density of states): 14 s on 4 vCPUs (AMD EPYC)."]}}